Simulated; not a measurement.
{"title": "A matched pair for the selective deposition of Ru: Ru(tmm)(CO)₃, with AcOH as the inhibitor, on TiSi₂(001) and on SiO₂", "precursor": "Ru(tmm)(CO)₃ [tricarbonyl(trimethylenemethane)ruthenium]", "inhibitor": "AcOH [acetic acid]", "co-reactant": "H₂ [hydrogen]", "series": ["Selective deposition: Ru(tmm)(CO)₃ [tricarbonyl(trimethylenemethane)ruthenium], after AcOH [acetic acid], on two surfaces. The first is each member in turn, and the second is amorphous SiO₂ with 4.1 OH per nm²", "Selective deposition: Ru(tmm)(CO)₃ [tricarbonyl(trimethylenemethane)ruthenium], after each inhibitor, on two surfaces. The first is bare C54-TiSi₂(001), and the second is amorphous SiO₂ with 4.1 OH per nm²"], "method": "Plane-wave PAW DFT, on periodic slabs. Learned potentials quenched any glass and proposed the poses and paths, and r²SCAN+rVV10 refined the lowest, so it gives the structures, bond lengths and charges. The other functionals' energies are single points on those structures, with hybrids only where the slab has a gap. A lower pose or path may exist, and only a few sorts of first reaction were searched. On a layer those were up to three sorts at what is left of the surface, and one attack on the inhibitor.", "known_errors": "Such calculations failed our test of whether they predict a measured selectivity. A kinetic rule, which we fixed beforehand, turned their energies into a call of growth on one surface, on the other, or with no selectivity. It was right for 22 of 50 published cases (44%), where always saying “no selectivity” is right for 25. Of the 25 selective cases it got 6 and had 3 backwards, and it called 9 of the other 25 selective. Where all the functionals agreed it was right for 19 of 38. On 24 further cases it got 11, as does that same guess. This tests the slabs, the energies and that rule together, and says nothing of any one energy's accuracy. The simpler comparisons of rates that are given here weren't tested themselves, and neither they nor the methods' agreement should be read as a forecast of whether or where a film grows. Each surface is one small, ideal patch, which is taken to stay as it is. A rate is that of the most reactive site that was found, however scarce, so a face with few such sites can seem as reactive as one with many. Steps, grain boundaries, dirt, later reactions, the precursor's decomposition in the gas and the growth of nuclei are left out, so a ratio of first steps' rates isn't a film's selectivity. This method's transition states missed our check against measurements: r²SCAN+rVV10 put 18 of 19, mostly of small molecules on silicon and metals, lower against the gas than experiments do, and was off by 0.38 eV on average (76% of their mean size, or 3.7 decades in a rate at 250 °C), and rev-vdW-DF2 by 0.30 eV (59%). A second check judged r²SCAN+rVV10's mean errors by pass marks that we fixed beforehand. Its measurements are mostly of small molecules, and its desorptions mostly of weakly bound ones, near 200 K. The 55 free-energy barriers to desorption from metals were 22% off, mostly too high, which passes, but is no better than guessing one value for all (rev-vdW-DF2 was 30% off, mostly too low, and misses). Without Au and Ag r²SCAN+rVV10's error is 32%, which would miss. The 31 on bare oxides and graphite were 18% off, which passes (rev-vdW-DF2 was 29% off, and misses). The 20 prefactors of desorption were 1.5 decades off, mostly too high, which only just passes, but is no better than guessing one value for all. The 16 free-energy barriers to a first reaction on metals were 26% off, mostly too low, which misses (rev-vdW-DF2 was 26% off, mostly too low, and misses). The 14 free-energy barriers to a layer's decomposition on metals were 51% off, mostly too high, which misses, and is no better than guessing one value for all (rev-vdW-DF2 was 50% off, and misses). The worst was four times too high, in a perfect layer that left its fragments no free site, and 3 more layers gave no value. The 10 chances that a precursor reacts at a collision were 4.2 decades off, too high in 8, which misses, and is no better than guessing one value for all (rev-vdW-DF2 was 4.0 decades off, too high in 8, and misses). About half of those references are our estimates from the dose that saturates a face, whereas the calculation is for its best site. The 12 chances that H₂ or CH₄ reacts at a collision with a metal were 1.6 decades off, too high in 12, which passes (rev-vdW-DF2 was 1.0 decades off, too high in 10, and passes). The 43 full layers' densities were 27% off, which misses. On metals the outcome was right for 42 of 43 molecules that react on heating, and 18 of 27 that leave whole, which misses. Another 5 of its slowest cases hadn't ended. No rate was checked for a precursor of Mo, Ru or Hf, on a native oxide, or for any precursor on a layer. The TiSi₂(001) slab isn't in its lowest form. The values here count from the slab as it was prepared, unless they say otherwise. We didn't test whether a state has taken a lower form. The SiO₂ slab isn't in its lowest form. The values here count from the slab as it was prepared, unless they say otherwise.", "definitions": "Energies are electronic ones, in eV, with no zero-point term. A binding energy, a top and a reaction energy count from the surface and the molecule apart, and are negative where they lie lower. A reaction's top is its highest saddle, or what stands in for one, and its products may lie higher still. Its barrier is that top above the whole molecule's bound state, as it's given. No barrier was searched between that state and the gas or a path's start, so the desorption barrier is taken as the binding's size. A reaction's values are those of the site where its path was followed, and its product may lie lower at another. A table of the fastest reaction's rates takes each method's own fastest at each temperature. But on a layer each reaction's way in from the gas was followed too, and gives the top where it's the harder step. A layer's loss counts from the intact layer, with any co-reactant apart. It's that of one of the better-held molecules, so a weaker one may go sooner, and the last ones later. A method that has no value for it is given r²SCAN+rVV10's in the fates. Those and the uptakes are a freshly dosed layer's, before any co-reactant. A star marks what is bound to the surface, and ·H a molecule or ligand that has taken up a hydrogen.", "rates": {"about": "Rates are by transition-state theory, from each named method's energies on r²SCAN+rVV10's structures, with a value for each temperature. The spread is the range of the methods' logarithms. rev-vdW-DF2 and optB88-vdW are close kin, so their agreement shows little. Gases are ideal, with their translation, rigid rotation, symmetry number and spin. Calculated vibrations are r²SCAN+rVV10's harmonic ones, of the whole molecule and of the surface's light atoms that it engages. A small imaginary one counts as real, and any under 50 cm⁻¹ is raised to that. Estimated vibrations come from a rule of ours, which turns a gas's rigid motions into soft vibrations and is fitted to calculated ones, so their prefactors are only typical ones. On 919 calculated states, most of them outside that fit, it misses the free energy's thermal part by 12% on average (about 13-fold in a rate at 280 °C), and by far more with bulky ligands, so it's shifted to match a like calculated state where there is one. For a bulky precursor that is bonded or reacting on an insulator's layer, that shift instead comes from fits of ours to how tightly its structure is held, made on about 4,000 calculated states. With each face left out in turn, they miss those states' thermal part by 5% on average (about threefold in a rate at 250 °C). They're less sure in the most crowded states, and at a top that is no saddle. On a conductor's layer the same fits are used, and are less sure, since they were made on insulators. They're corrected there by half of their mean miss on the clean face, for that precursor or else for others. Every site is taken to cover 0.2 nm², to match the calculated one, to ignore its neighbours and to trap each molecule that strikes it while it's empty. Desorption follows from that by detailed balance. “At once” marks a constant over kT/h, about 10¹³ s⁻¹, where this theory fails and no spread is given. A reaction's rate is how fast an unreacted site is converted for good, if that were its only reaction. A product can fall back until its by-product leaves, or until a further step uses it up, which is assumed to take a second. Only the time that a site spends unreacted is counted, so a rate can exceed that step's. A layer's group that leaves as a molecule counts as lost only once it's in the gas. An H atom that splits off an arriving molecule on a metal is assumed not to return. The rate includes the wait for a molecule, so it can't exceed the collisions, and methods that all reach that limit may still differ on the barrier. Tunnelling, other conformers and a weakly bound molecule's free gliding are left out, so the spread isn't the whole error. These are single steps on an ideal face, and not rates of growth.", "celsius": [150, 250, 350], "pressures_Pa": {"precursor": 10, "inhibitor": 100, "co-reactant": 100}}, "surfaces": {"TiSi₂(001)": {"is": "bare C54-TiSi₂(001)", "note": "This four-layer slab takes a slight (2×1) distortion, which is calculated and not a measured one.", "work_function_eV": {"r²SCAN+rVV10": 3.84}}, "SiO₂": {"is": "amorphous SiO₂ with 4.1 OH per nm²", "note": "This is one patch of 1.5 nm² of one glass, whose sites differ from each other and from other patches'. It has strained small rings, and hollows about 5 Å deep.", "its_form_here": "These are the values of another form of the surface, 0.02 eV below the prepared one in r²SCAN+rVV10, to which it relaxed once a molecule was taken off.", "slab's_band_edges_from_the_vacuum_eV": {"r²SCAN+rVV10": {"highest_filled": -7.92, "lowest_empty": -1.73}, "HSE06-D3(BJ)": {"highest_filled": -8.86, "lowest_empty": -1.55}}}}, "precursor_on_the_clean_surfaces": {"TiSi₂(001)": {"cell": "1.57 nm², 96 atoms before the gas, 3×3 k-points and 540 eV", "whole_molecule": {"held_by": "2 bonds between its O and the face's Ti, 4 bonds between its C and the face's Si, 1 bond between its Ru and the face's Si and 3 bonds between its C and the face's Ti", "shortest_distances_Å": {"its O to the face's Ti": 1.9, "its C to the face's Si": 1.9, "its Ru to the face's Si": 2.44}, "its_most_stretched_bond": "C–O, by 20%", "bader_charge_of_the_bound_molecule_e": -3.59, "binding_energy_eV": {"r²SCAN+rVV10": -2.98, "rev-vdW-DF2": -2.72, "optB88-vdW": -2.64, "spread": "0.34 eV (11%)"}, "vibrations": "calculated", "desorption": {"log10_rate_constant_per_second": {"r²SCAN+rVV10": [-14.8, -8.0, -3.4], "rev-vdW-DF2": [-5.5, -1.3], "optB88-vdW": [-10.8, -4.7, -0.6]}}}, "fastest_reaction_by_r²SCAN+rVV10_at_250_C": {"equation": "Ru(tmm)(CO)₃ → Ru(CO)₃* + tmm*", "doubts": ["Some of these results are doubtful; see the notes after them."], "sort": "scission of its Ru–tmm bond", "lengths_at_its_top_Å": {"Ru–C, parting": 2.78}, "bader_charge_of_the_gas's_atoms_at_its_end_e": -2.51, "reaction_energy_eV": {"r²SCAN+rVV10": -4.21, "rev-vdW-DF2": -3.87, "optB88-vdW": -3.89, "spread": "0.34 eV (8%)"}, "vibrations": "calculated and estimated", "notes_on_the_results": {"doubts": ["A constrained structure stands in for its transition state, so its rate is rough."]}}, "log10_rate_of_the_fastest_reaction_per_site_per_second": {"r²SCAN+rVV10": [4.2, 4.2, 4.1], "rev-vdW-DF2": [4.2, 4.2, 4.1], "optB88-vdW": [4.2, 4.2, 4.1], "spread": [0.0, 0.0, 0.0]}, "other_reactions": [{"equation": "Ru(tmm)(CO)₃ → Ru(tmm)(CO)₂* + CO*, with further changes of bonds", "doubts": ["Some of these results are doubtful; see the notes after them."], "r²SCAN+rVV10": {"reaction_energy_eV": -3.96}, "notes_on_the_results": {"doubts": ["Bonds other than its own changed too, and the energies include that.", "Its reaction energy is that of a lower form of the product, to which no way was calculated."]}}]}, "SiO₂": {"cell": "1.45 nm², 101 atoms before the gas, 1×1 k-points and 540 eV", "whole_molecule": {"held_by": "1 hydrogen bond between its O and the face's H", "shortest_distances_Å": {"its O to the face's H": 2.04}, "bader_charge_of_the_bound_molecule_e": 0.04, "binding_energy_eV": {"r²SCAN+rVV10": -0.86, "rev-vdW-DF2": -0.73, "optB88-vdW": -1.06, "HSE06-D3(BJ)": -0.93, "ωB97M-V": -0.89, "spread": "0.33 eV (38%)"}, "vibrations": "calculated", "desorption": {"log10_rate_constant_per_second": {"r²SCAN+rVV10": [8.8, 10.5, 11.6], "rev-vdW-DF2": [10.3, 12.7], "optB88-vdW": [6.3, 8.5, 9.9], "HSE06-D3(BJ)": [7.9, 9.8, 11.0], "ωB97M-V": [8.4, 10.2, 11.4]}}}, "fastest_reaction_by_r²SCAN+rVV10_at_250_C": {"equation": "O–H* + Ru(tmm)(CO)₃ → O–Ru(CO)₃(tmm·H)*", "doubts": ["Some of these results are doubtful; see the notes after them."], "sort": "addition of the face's O–H to its tmm ligand and its Ru", "lengths_at_its_top_Å": {"O–H, parting": 1.51, "H–C, forming": 1.3, "Ru–O, forming": 3.41}, "bader_charge_of_the_gas's_atoms_at_its_end_e": 0.73, "reaction_energy_eV": {"r²SCAN+rVV10": -1.23, "rev-vdW-DF2": -1.05, "optB88-vdW": -1.39, "HSE06-D3(BJ)": -1.19, "ωB97M-V": -1.33, "spread": "0.34 eV (28%)"}, "vibrations": "calculated", "notes_on_the_results": {"doubts": ["By r²SCAN+rVV10 at 250 °C its product mostly falls back, so its rate rests on the assumed further step, and would be higher if that is quicker.", "Its reaction energy is that of a lower form of the product, to which no way was calculated."]}}, "log10_rate_of_the_fastest_reaction_per_site_per_second": {"r²SCAN+rVV10": [-3.4, -3.8, -5.5], "rev-vdW-DF2": [-4.3, -5.5, -6.9], "optB88-vdW": [-0.3, -2.2, -4.2], "HSE06-D3(BJ)": [-2.8, -4.1, -5.8], "ωB97M-V": [-3.0, -3.0, -4.6], "spread": [4.0, 3.3, 2.7]}, "other_reactions": [{"equation": "Ru(tmm)(CO)₃ → Ru(tmm)(CO)₂* + CO", "doubts": ["Some of these results are doubtful; see the notes after them."], "r²SCAN+rVV10": {"reaction_energy_with_the_by_product_in_the_gas_eV": 0.93}, "notes_on_the_results": {"doubts": ["Its saddle is very loose, or another motion's."]}}]}}, "inhibitor_on_the_clean_surfaces": {"TiSi₂(001)": {"cell": "1.57 nm², 96 atoms before the gas, 3×3 k-points and 540 eV", "doubts": ["Some of these results are doubtful; see the notes after them."], "whole_molecule": {"held_by": "1 bond between its O and the face's Si, 1 bond between its C and the face's Si and 2 bonds between its O and the face's Ti", "shortest_distances_Å": {"its O to the face's Si": 1.83, "its C to the face's Si": 1.98, "its O to the face's Ti": 2.15}, "its_most_stretched_bond": "C–O, by 18%", "bader_charge_of_the_bound_molecule_e": -1.53, "binding_energy_eV": {"r²SCAN+rVV10": -2.24, "rev-vdW-DF2": -2.06, "optB88-vdW": -2.1, "spread": "0.18 eV (8%)"}, "vibrations": "calculated", "desorption": {"log10_prefactor_per_second_at_250_C": 19.8, "log10_rate_constant_per_second": {"r²SCAN+rVV10": [-6.2, -1.2, 2.1], "rev-vdW-DF2": [-4.1, 0.5, 3.6], "optB88-vdW": [-4.6, 0.1, 3.3], "spread": [2.1, 1.7, 1.5]}}}, "fastest_reaction_by_r²SCAN+rVV10_at_250_C": {"equation": "AcOH → OAc* + H*, by O–H scission", "doubts": ["Some of these results are doubtful; see the notes after them."], "sort": "scission of its O–H bond", "lengths_at_its_top_Å": {"O–H, parting": 1.35}, "bader_charge_of_the_gas's_atoms_at_its_end_e": -2.76, "barrier_eV": {"r²SCAN+rVV10": 0.88, "rev-vdW-DF2": 0.81, "optB88-vdW": 0.85, "spread": "0.07 eV (8%)"}, "top_eV": {"r²SCAN+rVV10": -1.36, "rev-vdW-DF2": -1.25, "optB88-vdW": -1.25, "spread": "0.11 eV (8%)"}, "reaction_energy_eV": {"r²SCAN+rVV10": -2.86, "rev-vdW-DF2": -2.7, "optB88-vdW": -2.76, "spread": "0.16 eV (6%)"}, "vibrations": "calculated", "log10_prefactor_per_second_at_250_C": 13.0, "notes_on_the_results": {"doubts": ["Its reaction energy is that of a lower form of the product, to which no way was calculated."]}}, "log10_rate_of_the_fastest_reaction_per_site_per_second": {"r²SCAN+rVV10": [4.5, 5.4, 5.4], "rev-vdW-DF2": [5.1, 5.5, 5.4], "optB88-vdW": [4.7, 5.4, 5.4], "spread": [0.6, 0.1, 0.0]}, "other_reactions": [{"equation": "AcOH → C₂H₃O₂* + H*, by C–H scission", "r²SCAN+rVV10": {"reaction_energy_eV": -0.92}}], "notes_on_the_results": {"doubts": ["The face has rearranged under the bound molecule, in that 3 of its Si–Si bonds parted. The binding includes that, and no barrier to it was searched for."]}}, "SiO₂": {"cell": "1.45 nm², 101 atoms before the gas, 1×1 k-points and 540 eV", "whole_molecule": {"held_by": "2 hydrogen bonds between its O and the face's H and 1 hydrogen bond between its H and the face's O", "shortest_distances_Å": {"its O to the face's H": 1.74, "its H to the face's O": 1.82}, "bader_charge_of_the_bound_molecule_e": 0.03, "binding_energy_eV": {"r²SCAN+rVV10": -1.1, "rev-vdW-DF2": -1.05, "optB88-vdW": -1.18, "HSE06-D3(BJ)": -1.12, "ωB97M-V": -1.06, "spread": "0.13 eV (12%)"}, "vibrations": "calculated", "desorption": {"log10_prefactor_per_second_at_250_C": 17.8, "log10_rate_constant_per_second": {"r²SCAN+rVV10": [5.9, 8.2, 9.7], "rev-vdW-DF2": [6.5, 8.7, 10.1], "optB88-vdW": [4.9, 7.4, 9.0], "HSE06-D3(BJ)": [5.7, 8.0, 9.6], "ωB97M-V": [6.4, 8.6, 10.0], "spread": [1.6, 1.3, 1.1]}}}, "fastest_reaction_by_r²SCAN+rVV10_at_250_C": {"equation": "OH* + AcOH → OAc* + H₂O", "sort": "condensation of its O–H with the face's O–H group", "lengths_at_its_top_Å": {"O–H, parting": 1.17, "Si–O, parting": 1.78, "H–O, forming": 1.22, "Si–O, forming": 1.84}, "barrier_eV": {"r²SCAN+rVV10": 1.08, "rev-vdW-DF2": 1.09, "optB88-vdW": 1.15, "HSE06-D3(BJ)": 1.16, "ωB97M-V": 1.15, "spread": "0.08 eV (7%)"}, "top_eV": {"r²SCAN+rVV10": -0.02, "rev-vdW-DF2": 0.04, "optB88-vdW": -0.04, "HSE06-D3(BJ)": 0.04, "ωB97M-V": 0.09, "spread": "0.13 eV"}, "reaction_energy_with_the_by_product_in_the_gas_eV": {"r²SCAN+rVV10": 0.02, "rev-vdW-DF2": 0.08, "optB88-vdW": -0.01, "HSE06-D3(BJ)": 0.03, "ωB97M-V": -0.02, "spread": "0.10 eV"}, "the_same_with_the_product_settled_to_a_lower_form_which_the_rates_do_not_use_eV": {"r²SCAN+rVV10": -0.14, "rev-vdW-DF2": -0.14, "optB88-vdW": -0.2, "HSE06-D3(BJ)": -0.17, "ωB97M-V": -0.16, "spread": "0.06 eV (43%)"}, "desorption_barrier_of_the_by_product_eV": {"r²SCAN+rVV10": 0.55, "rev-vdW-DF2": 0.53, "optB88-vdW": 0.59, "HSE06-D3(BJ)": 0.54, "ωB97M-V": 0.48, "spread": "0.11 eV (20%)"}, "vibrations": "calculated", "log10_prefactor_per_second_at_250_C": 12.2}, "log10_rate_of_the_fastest_reaction_per_site_per_second": {"r²SCAN+rVV10": [-0.1, 0.0, 0.0], "rev-vdW-DF2": [-0.7, -0.6, -0.6], "optB88-vdW": [-0.5, 0.1, 0.1], "HSE06-D3(BJ)": [-0.9, -0.6, -0.6], "ωB97M-V": [-1.3, -1.1, -0.9], "spread": [1.2, 1.2, 1.0]}, "other_reactions": [{"equation": "AcOH → OAc* + H*, by O–H scission, opening one of the face's Si–O bonds", "doubts": ["Its top is the highest structure on the lowest way through all that DFT's search calculated, and may be no true saddle.", "Some of these results are doubtful; see the notes after them."], "r²SCAN+rVV10": {"reaction_energy_eV": -0.92}, "notes_on_the_results": {"doubts": ["At 250 °C its product mostly falls back.", "Its top has no imaginary vibration among the atoms that were moved, so it's very flat, or needs more of the face to move."]}}]}}, "inhibitor_layers": {"TiSi₂(001)": {"form": "a layer of C₂H₃O₂ and H from AcOH, held by O–Ti, O–Si and C–Si bonds (AcOH → C₂H₃O₂* + H*)", "molecules_in_the_cell": 5, "molecules_per_nm2": 3.2, "height_Å": 3.8, "bonds_to_the_face": {"C–Si": {"for_each_molecule": 0.8, "mean_Å": 1.97}, "O–Ti": {"for_each_molecule": 1.8, "mean_Å": 2.03}, "O–Si": {"for_each_molecule": 1.0, "mean_Å": 1.77}}, "share_of_the_face_hidden_from_above": 0.72, "widest_opening_from_above_Å": 2.6, "widest_opening_with_one_missing_Å": 4.4, "energy_of_adding_the_first_eV": {"r²SCAN+rVV10": -2.67, "rev-vdW-DF2": -2.43, "optB88-vdW": -2.54, "spread": "0.24 eV (9%)"}, "loss_by_heat": {"equation": "C₂H₃O₂* → C₂H₃O* + O*", "doubts": ["An acid's layer on a metal may also decompose by C–H scission, which wasn't searched, and so may go far sooner than this.", "Some of these results are doubtful; see the notes after them."], "reaction_energy_eV": {"r²SCAN+rVV10": 0.14, "rev-vdW-DF2": 0.11, "optB88-vdW": 0.07, "spread": "0.07 eV (50%)"}, "vibrations": "estimated", "log10_rate_of_crossing_its_top_per_molecule_per_second": {"r²SCAN+rVV10": [11.3, 11.9], "rev-vdW-DF2": [11.6, 11.9, 12.1], "optB88-vdW": [12.1, 12.3, 12.5]}, "notes_on_the_results": {"doubts": ["Its energy rises all the way to its products, with no transition state. By r²SCAN+rVV10 at 250 °C its product mostly falls back, so its rate of crossing is an upper limit on its decomposing by this path.", "In C₂H₃O₂* → C₂H₃O* + O* nothing was followed to the gas. Its products lie where the path ended, which may be far above their lowest places. So the molecule may decompose nearly as fast as it crosses that top."]}}, "loss_by_H₂": {"equation": "C₂H₃O₂* + H₂ → AcOH + H*", "doubts": ["Some of these results are doubtful; see the notes after them."], "top_eV": {"r²SCAN+rVV10": 0.83, "rev-vdW-DF2": 0.79, "optB88-vdW": 0.83, "spread": "0.04 eV (5%)"}, "reaction_energy_with_the_by_product_in_the_gas_eV": {"r²SCAN+rVV10": 1.59, "rev-vdW-DF2": 1.49, "optB88-vdW": 1.64, "spread": "0.15 eV (9%)"}, "vibrations": "calculated", "log10_rate_per_molecule_per_second": {"r²SCAN+rVV10": [-9.7, -5.9, -3.4], "rev-vdW-DF2": [-8.4, -4.9, -2.8], "optB88-vdW": [-10.2, -6.3, -3.7], "spread": [1.8, 1.4, 0.9]}, "notes_on_the_results": {"doubts": ["One of its bonds parts where no saddle was located, so its saddle is that of another stage.", "The layer is crowded, in that its weakest molecule gains 0.3 eV less than a lone one in r²SCAN+rVV10. Any one molecule's loss can relieve that, so a fast loss may only thin the layer."]}}}, "SiO₂": {"form": "a layer of C₂H₃O₂ from AcOH, held by O–Si bonds, in place of some of the face's OH (AcOH + OH* → C₂H₃O₂* + H₂O)", "molecules_in_the_cell": 5, "molecules_per_nm2": 3.4, "height_Å": 2.2, "bonds_to_the_face": {"O–Si": {"for_each_molecule": 1.0, "mean_Å": 1.65}}, "hydrogen_bonds": {"the face's O–H to its O": {"for_each_molecule": 0.2, "mean_Å": 1.73}}, "share_of_the_face_hidden_from_above": 0.6, "widest_opening_from_above_Å": 4.5, "widest_opening_with_one_missing_Å": 7.0, "face's_protons_left_in_the_cell": {"O–H": 1}, "energy_of_adding_the_first_eV": {"r²SCAN+rVV10": -0.14, "rev-vdW-DF2": -0.14, "optB88-vdW": -0.2, "HSE06-D3(BJ)": -0.17, "ωB97M-V": -0.16, "spread": "0.06 eV (43%)"}, "loss_by_heat": {"equation": "C₂H₃O₂* + H* → AcOH", "doubts": ["Some of these results are doubtful; see the notes after them."], "top_eV": {"r²SCAN+rVV10": 1.04, "rev-vdW-DF2": 0.92, "optB88-vdW": 0.96, "HSE06-D3(BJ)": 1.13, "ωB97M-V": 1.04, "spread": "0.21 eV (20%)"}, "reaction_energy_with_the_by_product_in_the_gas_eV": {"r²SCAN+rVV10": 1.58, "rev-vdW-DF2": 1.35, "optB88-vdW": 1.54, "HSE06-D3(BJ)": 1.57, "ωB97M-V": 1.6, "spread": "0.25 eV (16%)"}, "vibrations": "calculated", "log10_rate_per_molecule_per_second": {"r²SCAN+rVV10": [0.2, 3.3, 5.2], "rev-vdW-DF2": [2.6, 4.8, 6.3], "optB88-vdW": [0.8, 3.9, 5.8], "HSE06-D3(BJ)": [0.0, 2.8, 4.6], "ωB97M-V": [0.0, 3.3, 5.2], "spread": [2.6, 2.0, 1.7]}, "notes_on_the_results": {"doubts": ["The step C₂H₃O₂* + H* → AcOH uses up a cell's 1 remaining acidic H, so by itself it can take at most 1 of its 5 molecules, and only thins the layer.", "The layer is crowded, in that its weakest molecule gains 0.3 eV less than a lone one in r²SCAN+rVV10. Any one molecule's loss can relieve that, so a fast loss may only thin the layer."]}}, "loss_by_H₂": {"equation": "C₂H₃O₂* + H₂ → AcOH + H*", "doubts": ["Some of these results are doubtful; see the notes after them."], "top_eV": {"r²SCAN+rVV10": 1.58, "rev-vdW-DF2": 1.58, "optB88-vdW": 1.64, "HSE06-D3(BJ)": 1.6, "ωB97M-V": 1.76, "spread": "0.18 eV (11%)"}, "reaction_energy_with_the_by_product_in_the_gas_eV": {"r²SCAN+rVV10": 1.15, "rev-vdW-DF2": 1.04, "optB88-vdW": 1.22, "HSE06-D3(BJ)": 1.04, "ωB97M-V": 1.14, "spread": "0.18 eV (16%)"}, "vibrations": "calculated", "log10_rate_per_molecule_per_second": {"r²SCAN+rVV10": [-16.6, -12.8, -10.3], "rev-vdW-DF2": [-16.5, -12.8, -10.2], "optB88-vdW": [-17.3, -13.4, -10.8], "HSE06-D3(BJ)": [-16.8, -13.0, -10.4], "ωB97M-V": [-18.7, -14.5]}, "notes_on_the_results": {"doubts": ["The layer is crowded, in that its weakest molecule gains 0.3 eV less than a lone one in r²SCAN+rVV10. Any one molecule's loss can relieve that, so a fast loss may only thin the layer."]}}}}, "precursor_on_a_full_layer": {"TiSi₂(001)": {"note": "These take the layer as given, though r²SCAN+rVV10 doesn't show it to stay at 150 or 250 or 350 °C.", "cell": "1.57 nm², with 136 atoms in the slab and its layer, 2×2 k-points and a cutoff of 540 eV", "not_searched": ["The products of scission of its Ru–tmm bond didn't keep their bonds as DFT relaxed them.", "The products of scission of its Ru–CO bond didn't keep their bonds as DFT relaxed them."], "whole_molecule": {"held_by": "bonding of its O to the face's Ti", "shortest_distances_Å": {"its O to the face's Ti": 2.3}, "height_of_its_Ru_above_the_undisturbed_layer's_highest_heavy_atom_Å": 0.6, "bader_charge_of_the_bound_molecule_e": -0.06, "binding_energy_eV": {"r²SCAN+rVV10": -0.75, "rev-vdW-DF2": -0.62, "optB88-vdW": -0.89, "spread": "0.27 eV (36%)"}, "vibrations": "estimated", "desorption": {"log10_prefactor_per_second_at_250_C": 17.8, "log10_rate_constant_per_second": {"r²SCAN+rVV10": [9.6, 11.2, 12.3], "rev-vdW-DF2": [11.2, 12.5, "at once"], "optB88-vdW": [8.0, 9.9, 11.1], "spread": [3.2, 2.6, null]}}}, "fastest_reaction_by_r²SCAN+rVV10_at_250_C": {"equation": "[C₂H₃O₂]* + Ru(tmm)(CO)₃ → [C₂H₃O₂]Ru(tmm)(CO)₂* + CO, where the inhibitor's group is in square brackets", "sort": "an attack at a lone pair of the inhibitor's O", "lengths_at_its_top_Å": {"Ru–C, parting": 3.02, "Ru–O, forming": 2.88}, "barrier_eV": {"r²SCAN+rVV10": 1.88, "rev-vdW-DF2": 1.82, "optB88-vdW": 1.76, "spread": "0.12 eV (6%)"}, "reaction_energy_with_the_by_product_in_the_gas_eV": {"r²SCAN+rVV10": 0.61, "rev-vdW-DF2": 0.7, "optB88-vdW": 0.45, "spread": "0.25 eV (41%)"}, "desorption_barrier_of_the_by_product_eV": {"r²SCAN+rVV10": 1.13, "rev-vdW-DF2": 1.07, "optB88-vdW": 1.07, "spread": "0.06 eV (5%)"}, "vibrations": "estimated", "log10_prefactor_per_second_at_250_C": 12.7}, "log10_rate_of_the_fastest_reaction_per_site_per_second": {"r²SCAN+rVV10": [-14.8, -12.2, -10.4], "rev-vdW-DF2": [-15.7, -13.0, -11.1], "optB88-vdW": [-11.8, -9.8, -8.4], "spread": [3.9, 3.2, 2.7]}}, "SiO₂": {"note": "These take the layer as given, though r²SCAN+rVV10 doesn't show it to stay at 150 or 250 or 350 °C.", "cell": "1.45 nm², with 126 atoms in the slab and its layer, 1×1 k-points and a cutoff of 540 eV", "whole_molecule": {"held_by": "no bond or hydrogen bond, going by distances", "shortest_distances_Å": {"its C to an inhibitor's O": 3.03}, "height_of_its_Ru_above_the_undisturbed_layer's_highest_heavy_atom_Å": 0.7, "bader_charge_of_the_bound_molecule_e": 0.01, "binding_energy_eV": {"r²SCAN+rVV10": -0.61, "rev-vdW-DF2": -0.54, "optB88-vdW": -0.8, "HSE06-D3(BJ)": -0.64, "ωB97M-V": -0.66, "spread": "0.26 eV (43%)"}, "vibrations": "estimated", "desorption": {"log10_prefactor_per_second_at_250_C": 17.6, "log10_rate_constant_per_second": {"r²SCAN+rVV10": [11.6, 12.8, "at once"], "rev-vdW-DF2": [12.5, "at once", "at once"], "optB88-vdW": [9.4, 12.0], "HSE06-D3(BJ)": [11.2, 12.4, "at once"], "ωB97M-V": [12.3, "at once"]}}}, "fastest_reaction_by_r²SCAN+rVV10_at_250_C": {"equation": "[C₂H₃O₂]* + Ru(tmm)(CO)₃ → [C₂H₃O₂]Ru(tmm)(CO)₂* + CO, where the inhibitor's group is in square brackets", "doubts": ["Some of these results are doubtful; see the notes after them."], "sort": "an attack at a lone pair of the inhibitor's O", "lengths_at_its_top_Å": {"Ru–C, parting": 2.78, "Ru–O, forming": 2.63}, "barrier_eV": {"r²SCAN+rVV10": 1.86, "rev-vdW-DF2": 1.84, "optB88-vdW": 1.81, "HSE06-D3(BJ)": 1.89, "ωB97M-V": 1.73, "spread": "0.16 eV (9%)"}, "reaction_energy_with_the_by_product_in_the_gas_eV": {"r²SCAN+rVV10": 0.91, "rev-vdW-DF2": 0.96, "optB88-vdW": 0.74, "HSE06-D3(BJ)": 0.88, "ωB97M-V": 0.65, "spread": "0.31 eV (34%)"}, "desorption_barrier_of_the_by_product_eV": {"r²SCAN+rVV10": 0.15, "rev-vdW-DF2": 0.15, "optB88-vdW": 0.23, "HSE06-D3(BJ)": 0.18, "ωB97M-V": 0.17, "spread": "0.08 eV (53%)"}, "vibrations": "estimated", "log10_prefactor_per_second_at_250_C": 13.5, "notes_on_the_results": {"doubts": ["Its saddle wasn't followed down to the reactants and the products."]}}, "log10_rate_of_the_fastest_reaction_per_site_per_second": {"r²SCAN+rVV10": [-15.7, -12.7, -10.7], "rev-vdW-DF2": [-16.3, -13.2, -11.1], "optB88-vdW": [-12.9, -10.5, -8.8], "HSE06-D3(BJ)": [-15.6, -12.6, -10.6]}, "other_reactions": [{"equation": "O–H* + Ru(tmm)(CO)₃ → O–Ru(CO)₃(tmm·H)*", "doubts": ["Some of these results are doubtful; see the notes after them."], "notes_on_the_results": {"doubts": ["At 250 °C its product mostly falls back.", "Its saddle wasn't followed down to the reactants and the products.", "Other bonds changed too, or an inhibitor was pushed up, and the energies include that."]}}]}}, "precursor_on_a_layer_with_one_molecule_missing": {"TiSi₂(001)": {"note": "These take the layer as given, though r²SCAN+rVV10 doesn't show it to stay at 150 or 250 or 350 °C.", "cell": "1.57 nm², with 128 atoms in the slab and its layer, 2×2 k-points and a cutoff of 540 eV", "not_searched": ["The products of scission of its Ru–tmm bond didn't keep their bonds as DFT relaxed them."], "whole_molecule": {"held_by": "bonding of its O to the face's Ti", "shortest_distances_Å": {"its O to the face's Ti": 2.25}, "height_of_its_Ru_above_the_undisturbed_layer's_highest_heavy_atom_Å": 0.9, "bader_charge_of_the_bound_molecule_e": -0.08, "binding_energy_eV": {"r²SCAN+rVV10": -0.72, "rev-vdW-DF2": -0.6, "optB88-vdW": -0.85, "spread": "0.25 eV (35%)"}, "vibrations": "estimated", "desorption": {"log10_prefactor_per_second_at_250_C": 17.9, "log10_rate_constant_per_second": {"r²SCAN+rVV10": [10.0, 11.5, 12.5], "rev-vdW-DF2": [11.4, 12.7, "at once"], "optB88-vdW": [8.5, 10.3, 11.5], "spread": [2.9, 2.4, null]}}}, "fastest_reaction_by_r²SCAN+rVV10_at_250_C": {"equation": "[C₂H₃O₂]* + Ru(tmm)(CO)₃ → [C₂H₃O₂]Ru(tmm)(CO)₂* + CO, where the inhibitor's group is in square brackets", "doubts": ["Some of these results are doubtful; see the notes after them."], "sort": "an attack at a lone pair of the inhibitor's O", "lengths_at_its_top_Å": {"Ru–C, parting": 3.17, "Ru–O, forming": 2.78}, "barrier_eV": {"r²SCAN+rVV10": 1.15, "rev-vdW-DF2": 1.16, "optB88-vdW": 1.18, "spread": "0.03 eV (3%)"}, "reaction_energy_with_the_by_product_in_the_gas_eV": {"r²SCAN+rVV10": 0.39, "rev-vdW-DF2": 0.48, "optB88-vdW": 0.26, "spread": "0.22 eV (56%)"}, "desorption_barrier_of_the_by_product_eV": "The products lie under 0.1 eV higher apart than where the path ended, which may be a strained state.", "vibrations": "estimated", "notes_on_the_results": {"doubts": ["Its saddle wasn't followed down to the reactants and the products."]}}, "log10_rate_of_the_fastest_reaction_per_site_per_second": {"r²SCAN+rVV10": [-7.7, -6.7, -5.9], "rev-vdW-DF2": [-9.2, -7.9, -7.0], "optB88-vdW": [-6.5, -5.7, -5.1], "spread": [2.7, 2.2, 1.9]}}, "SiO₂": {"note": "These take the layer as given, though r²SCAN+rVV10 doesn't show it to stay at 150 or 250 or 350 °C.", "cell": "1.45 nm², with 121 atoms in the slab and its layer, 1×1 k-points and a cutoff of 540 eV", "whole_molecule": {"held_by": "no bond or hydrogen bond, going by distances", "shortest_distances_Å": {"its O to an inhibitor's C": 2.84}, "height_of_its_Ru_above_the_undisturbed_layer's_highest_heavy_atom_Å": 0.1, "bader_charge_of_the_bound_molecule_e": 0.0, "binding_energy_eV": {"r²SCAN+rVV10": -0.65, "rev-vdW-DF2": -0.53, "optB88-vdW": -0.79, "HSE06-D3(BJ)": -0.65, "ωB97M-V": -0.69, "spread": "0.26 eV (40%)"}, "vibrations": "estimated", "desorption": {"log10_prefactor_per_second_at_250_C": 17.6, "log10_rate_constant_per_second": {"r²SCAN+rVV10": [11.2, 12.4, "at once"], "rev-vdW-DF2": [12.6, "at once", "at once"], "optB88-vdW": [9.5, 11.0, 12.1], "HSE06-D3(BJ)": [11.1, 12.4, "at once"], "ωB97M-V": [10.6, 12.0, 12.9], "spread": [3.1, null, null]}}}, "fastest_reaction_by_r²SCAN+rVV10_at_250_C": {"equation": "O–H* + Ru(tmm)(CO)₃ → O–Ru(CO)₃(tmm·H)*", "doubts": ["Some of these results are doubtful; see the notes after them."], "sort": "addition of the face's O–H to its tmm ligand and its Ru", "lengths_at_its_top_Å": {"O–H, parting": 1.6, "H–C, forming": 1.23, "Ru–O, forming": 2.99}, "barrier_eV": {"r²SCAN+rVV10": 1.44, "rev-vdW-DF2": 1.32, "optB88-vdW": 1.26, "HSE06-D3(BJ)": 1.42, "ωB97M-V": 1.42, "spread": "0.18 eV (12%)"}, "reaction_energy_eV": {"rev-vdW-DF2": -0.29, "optB88-vdW": -0.68, "HSE06-D3(BJ)": -0.39, "ωB97M-V": -0.5}, "vibrations": "calculated and estimated", "log10_prefactor_per_second_at_250_C": 12.5, "notes_on_the_results": {"doubts": ["By r²SCAN+rVV10 at 250 °C its product mostly falls back, so its rate rests on the assumed further step, and would be higher if that is quicker."]}}, "log10_rate_of_the_fastest_reaction_per_site_per_second": {"r²SCAN+rVV10": [-10.7, -10.4, -10.7], "rev-vdW-DF2": [-11.3, -11.0], "optB88-vdW": [-7.0, -8.0, -8.0], "HSE06-D3(BJ)": [-10.5, -10.8, -10.1], "ωB97M-V": [-9.9, -9.8, -8.6]}, "other_reactions": [{"equation": "Ru(tmm)(CO)₃ → Ru(tmm)(CO)₂* + CO", "r²SCAN+rVV10": {"reaction_energy_with_the_by_product_in_the_gas_eV": 1.31}}, {"equation": "[C₂H₃O₂]* + Ru(tmm)(CO)₃ → [C₂H₃O₂]Ru(tmm)(CO)₂* + CO, where the inhibitor's group is in square brackets", "doubts": ["Some of these results are doubtful; see the notes after them."], "r²SCAN+rVV10": {"reaction_energy_with_the_by_product_in_the_gas_eV": 0.98}, "notes_on_the_results": {"doubts": ["Its saddle wasn't followed down to the reactants and the products."]}}]}}, "comparison": {"about": "These are calculated steps on ideal slabs, and no forecast of whether or where a film grows, even where the methods agree. A rule that we built on such steps called 22 of 50 published cases of selective deposition rightly (44%), where always saying “no selectivity” gets 25. What follows comes from the same states as the rates above. The precursor's uptake is how often an empty site gains it for at least a second. Where the bound molecule stays that long, every collision is assumed to count, less any that a calculated saddle before that state turns back. Otherwise it's the collisions times the chance of its likeliest reaction that leaves its central atom there. It has a range where a product can fall back or carry that atom off, or where the whole molecule, if it ignored its neighbours, would fill most sites but leaves within a second, as the further step that uses that state up takes a second or no time. Where r²SCAN+rVV10 has a by-product leave within that second, its calculated exit is the further step, and gives no range. By our own criterion the inhibitor stays where a lone molecule takes the layer's form within 100 s at 100 Pa, and then can't return to the gas within a second. A form that loses an H to a metal, or an acidic one to a bare metallic nitride's N or a metal's adsorbed O (whose hop to the metal is assumed), stays instead unless it's over 0.2 eV uphill in free energy, with that H adsorbed or gone as H₂ at 0.1 Pa, and always where we lack the H's energy. The layer is then taken to be complete, unless heat removes one of its molecules, or takes one over the top of a scission on a metal (other than a β hydrogen's), within a second, which may only thin it, and the precursor then has no rate. Nor has it where a form that wouldn't last crosses such a top, or loses one of two fragments other than H, sooner than it returns to the gas. Otherwise, where no form stays the surface is taken to be clean, though a few molecules may still break there, and where only another form does, whose layer wasn't calculated, the precursor has no rate. A layer is full by our own cut-off on what a further molecule gains, and a missing molecule's site is as it was before the inhibitor came. Further bonds, cross-links and reactions of a molecule's leftover ligands are left out, and only a few sorts of loss were searched. A form that has given off a by-product is assumed not to return, though on a hydroxylated oxide it might, by taking a neighbouring OH's proton.", "the_inhibitor's_fate": {"TiSi₂(001)": {"note": "These leave out a possible way of decomposing, which wasn't searched.", "r²SCAN+rVV10": ["thins or decomposes", "thins or decomposes", "thins or decomposes"], "rev-vdW-DF2": ["thins or decomposes", "thins or decomposes", "thins or decomposes"], "optB88-vdW": ["thins or decomposes", "thins or decomposes", "thins or decomposes"]}, "SiO₂": {"r²SCAN+rVV10": ["is thinned by heat", "is thinned by heat", "is thinned by heat"], "rev-vdW-DF2": ["is thinned by heat", "is thinned by heat", "is thinned by heat"], "optB88-vdW": ["is thinned by heat", "is thinned by heat", "is thinned by heat"], "HSE06-D3(BJ)": ["stays", "is thinned by heat", "is thinned by heat"], "ωB97M-V": ["is thinned by heat", "is thinned by heat", "is thinned by heat"]}}, "log10_of_the_precursor's_uptake_on_TiSi₂(001)_over_that_on_SiO₂": {"without the inhibitor": {"r²SCAN+rVV10": [7.6, 8.0, "7.0 to 9.6"], "rev-vdW-DF2": [8.5, "7.9 to 9.6", "7.5 to 11.0"], "optB88-vdW": [4.5, "4.7 to 6.4", "4.8 to 8.3"], "spread": [4.0, 3.3, 2.7]}}, "at_250_C": {"the inhibitor": "By r²SCAN+rVV10, on TiSi₂(001) the inhibitor thins or decomposes, and on SiO₂ it is thinned by heat. On TiSi₂(001) heat breaks up a better-held molecule of the layer in very roughly 10^-12 s (C₂H₃O₂* → C₂H₃O* + O*, +0.1 eV), though its fragments may rejoin. What that leaves can differ from the calculated gap. On SiO₂ heat removes a better-held molecule of the layer in about 10^-3 s (C₂H₃O₂* + H* → AcOH, +1.6 eV), but that uses up the acidic H, and so only thins it. What that leaves can differ from the calculated gap.", "without the inhibitor": "By r²SCAN+rVV10, on TiSi₂(001) the precursor binds by 3.0 eV and stays, and is assumed to be taken up at every collision, which is an upper limit, as any barrier on its way in is left out. On SiO₂ the precursor is taken up by reacting (O–H* + Ru(tmm)(CO)₃ → O–Ru(CO)₃(tmm·H)*), at about 10^-4 s⁻¹. Its calculated uptake is at least tenfold faster on TiSi₂(001) by all 3 methods."}}}